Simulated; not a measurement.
{"material": "amorphous SiO₂/largely crystalline HfO₂ with an oxide layer of 50% Al and 50% Lu", "family": "dipole layers between amorphous silica and largely crystalline hafnia", "design": {"dopant": "Al", "codopant": "Lu", "share": 50}, "added_cations_1e14_per_cm2": {"Al": 3.63, "Lu": 3.63}, "method": "Learned potentials made this structure. NEP89 quenched the two films, and PET-MAD relaxed them, and then, with every mass set to 25 u, melted the middle of the stack at 5000 K, held it at 3200 K for 4.5 ps, cooled it to 1400 K in 9 ps and then to 100 K, and relaxed it. r²SCAN at 500 eV (PAW, Γ point, dipole correction) then relaxed it for up to 12 steps, towards 0.12 eV/Å. Atoms tagged 0 stayed where the potentials put them, and those tagged 2 moved as one body. The undoped stacks' and crystalline oxides' values were calculated beforehand in the DFT code, with the same PAW files. A threshold shift is the vacuum step of a blank, which is the same stack with a layer of HfO₂, less this stack's.", "check_against_measurements": "This method missed its check: for six elements, differences between mean shifts were 0.32 V off, where 0.25 was allowed and predicting no change gives 0.44. That supports a large change's direction, and not its size. The other quantities are unchecked. Measured with Al alone, in other stacks: +40 mV for each 10¹⁴/cm² (Suarez-Segovia et al., IEEE Electron Device Letters), and +0.12 V for 0.56 nm of its oxide (Zheng et al., IEEE Transactions on Electron Devices, 2022). No measured shift was compared for Lu.", "limits": "There is no silicon channel, gate metal or fixed charge, and the layer was put at the interface by hand. The potentials have no explicit long-range electrostatics. PET-MAD's energies favour large dipoles more than r²SCAN's do, so it probably exaggerates differences between layers. The slab's free faces can set its gap. The melt's height is fixed by an assumed volume for each oxide, which the added thickness mostly repeats.", "note": "This is one small glass. Its step scatters from glass to glass by 0.6 to 1.2 V, depending on the layer, so only the mean of many is a prediction. A state's shares are as the DFT code divides it among the atoms, and another division would give other shares.", "zero_of_the_shifts": "The blank only adds HfO₂ to HfO₂, which should shift nothing, yet its vacuum step lies 0.26 ± 0.05 V from that of the stack with no layer, for an unknown cause. So the zero of these shifts is unsure by about that much, and those from the blank were mostly more negative than the measured ones. This layer's mean shift is negative from the blank and positive from the stack with no layer, so the calculation doesn't show which way it moves a threshold.", "threshold_shift_of_all_cells_V": {"mean": -0.135, "standard_error": 0.084, "cells": 128, "mean_from_the_stack_with_no_layer": 0.13}, "r2SCAN": {"vacuum_step_hafnia_less_silica_eV": -0.84, "slab_gap_eV": 4.071, "highest_filled_state_shares": {"O": 0.91, "Si": 0.0, "Hf": 0.05, "Lu": 0.03, "Al": 0.0}, "lowest_empty_state_shares": {"O": 0.46, "Si": 0.01, "Hf": 0.52, "Lu": 0.01, "Al": 0.0}, "threshold_shift_V": 0.106, "largest_force_left_eV_per_angstrom": 0.095, "dopants": {"Al": {"effective_coordination_number": 4.53, "oxygen_bond_angstrom": 1.824, "share_of_its_oxygens_on_Si": 0.46, "share_of_its_oxygens_on_Hf": 0.38}, "Lu": {"effective_coordination_number": 5.0, "oxygen_bond_angstrom": 2.218, "share_of_its_oxygens_on_Si": 0.63, "share_of_its_oxygens_on_Hf": 0.53}}, "Si_O_Si_bridges": 38, "oxygens_on_one_Si": 20, "O_O_bonds": 0}, "structure_from_the_learned_potentials": {"cell_angstrom": [10.5, 10.5, 29.0], "elements": "O O Si O O O O O O O Si O O O Si Si O O Si Si O O Si Si O O Si O Si Si O Si Si Si Si Si O Si Si O Si O Si O O O O O Si O O O O O O Si O O O O O O O Si O O Si O O O O O O Hf Hf Hf O O O Hf O O O O O Hf O O O Hf Hf Hf O O O Hf O O O O O Hf O O O O O O O Hf O O O O Hf O Hf O O Hf Hf O O O Hf O O O O O Hf O Hf Hf Hf Hf O Hf O O O Hf O Hf O Lu O O O O O O Lu Lu Al Al Lu Al O Al O O O O", "tags": "10100010110100101111011010000011100011111111101011110000100000100001011122112221211122111112122221211212212122121111121221112222222111121112222111111111111111111111", "positions_angstrom": [[8.61, 8.61, 10.36], [10.096, 2.97, 6.301], [4.993, 3.703, 14.337], [10.276, 7.886, 8.424], [8.275, 9.634, 7.78], [0.673, 5.413, 7.542], [8.036, 1.984, 10.267], [6.567, 9.819, 5.636], [1.241, 6.268, 9.974], [9.842, 1.297, 13.084], [7.968, 6.648, 6.65], [1.601, 2.332, 12.846], [10.433, 0.871, 7.845], [6.603, 4.826, 8.642], [8.114, 7.421, 11.525], [10.237, 1.318, 6.29], [2.595, 8.875, 11.973], [2.511, 4.911, 15.55], [4.731, 8.642, 16.64], [2.33, 5.65, 11.043], [8.426, 7.992, 5.794], [6.076, 2.589, 13.756], [6.445, 9.513, 12.613], [3.906, 7.888, 8.2], [3.669, 6.586, 11.109], [9.047, 0.356, 5.666], [1.273, 0.52, 8.676], [5.052, 3.951, 6.82], [8.095, 9.594, 6.168], [8.754, 8.41, 8.732], [5.801, 4.13, 11.043], [3.821, 8.214, 11.203], [3.147, 2.698, 9.937], [2.573, 0.771, 6.136], [4.541, 2.48, 7.271], [5.128, 10.182, 6.301], [3.803, 3.644, 13.229], [0.049, 2.722, 12.617], [2.975, 7.816, 18.929], [10.47, 8.036, 17.529], [6.807, 5.078, 10.262], [0.798, 9.652, 14.682], [3.181, 2.196, 12.833], [2.745, 4.184, 10.382], [3.797, 1.946, 11.294], [2.347, 10.496, 7.572], [10.112, 4.029, 13.357], [4.578, 6.407, 8.051], [9.032, 3.258, 10.116], [8.305, 4.555, 10.677], [6.902, 6.633, 10.775], [10.29, 2.713, 11.01], [7.896, 7.128, 8.219], [5.435, 1.147, 6.983], [3.135, 2.264, 6.475], [9.962, 4.317, 7.263], [1.448, 3.632, 18.635], [4.354, 2.448, 8.877], [2.32, 7.533, 7.961], [6.473, 6.124, 6.292], [8.878, 5.3, 6.54], [1.109, 0.936, 5.455], [4.075, 8.622, 9.638], [0.96, 6.769, 8.436], [9.624, 3.639, 8.71], [4.681, 8.892, 7.186], [5.628, 5.337, 7.443], [1.917, 1.894, 9.315], [3.78, 10.468, 5.377], [2.976, 7.218, 14.686], [1.754, 5.538, 12.532], [0.54, 10.318, 9.95], [5.689, 5.51, 21.613], [6.944, 2.007, 23.194], [2.81, 3.298, 16.974], [5.333, 1.998, 19.399], [8.412, 5.512, 21.799], [5.69, 2.008, 21.612], [5.652, 0.259, 23.569], [10.063, 8.332, 15.664], [5.65, 7.264, 23.568], [4.628, 0.125, 20.022], [9.564, 5.373, 17.909], [9.752, 3.778, 20.052], [0.397, 3.76, 23.56], [9.528, 7.26, 22.087], [9.23, 6.54, 12.199], [5.375, 7.384, 15.828], [7.612, 8.385, 12.732], [8.353, 7.069, 18.091], [8.107, 0.462, 17.742], [6.946, 9.006, 23.194], [5.769, 9.263, 17.666], [3.164, 2.011, 21.808], [5.692, 9.005, 21.611], [9.527, 3.76, 22.086], [0.398, 0.259, 23.561], [9.744, 7.134, 19.92], [8.414, 9.009, 21.8], [8.17, 7.646, 16.075], [4.164, 9.838, 15.712], [4.276, 7.263, 22.098], [1.471, 2.028, 16.169], [8.094, 7.258, 23.617], [2.839, 3.76, 23.62], [6.768, 7.044, 19.346], [5.651, 3.762, 23.569], [4.223, 5.185, 17.479], [8.091, 3.76, 23.613], [1.689, 9.009, 23.194], [9.113, 2.531, 15.582], [0.397, 7.26, 23.561], [8.32, 9.082, 18.685], [8.035, 5.352, 14.715], [0.429, 5.384, 19.393], [4.532, 3.814, 20.015], [0.212, 2.21, 19.444], [0.44, 5.504, 21.604], [9.251, 2.066, 18.124], [1.69, 5.508, 23.193], [6.946, 5.51, 23.194], [4.306, 7.589, 19.836], [6.701, 1.25, 16.615], [1.959, 6.569, 19.11], [9.527, 0.261, 22.088], [3.162, 9.012, 21.808], [2.838, 0.26, 23.623], [3.163, 5.512, 21.807], [0.437, 2.008, 21.606], [8.093, 0.258, 23.616], [4.278, 0.261, 22.1], [6.978, 0.613, 19.407], [0.137, 8.924, 19.409], [10.41, 1.208, 15.226], [6.166, 9.182, 19.613], [4.278, 3.762, 22.097], [2.065, 9.143, 19.166], [5.349, 0.979, 15.208], [6.987, 5.651, 17.229], [0.439, 9.005, 21.606], [8.41, 2.009, 21.8], [1.691, 2.009, 23.192], [2.836, 7.26, 23.622], [5.614, 5.221, 18.937], [3.468, 7.877, 17.353], [8.261, 3.811, 17.012], [5.322, 5.198, 14.842], [6.274, 10.19, 14.05], [3.669, 0.935, 13.699], [7.024, 0.154, 11.619], [5.119, 8.749, 12.079], [0.144, 6.588, 14.619], [2.757, 9.28, 13.993], [6.152, 2.174, 11.576], [6.862, 6.323, 15.559], [9.406, 5.594, 13.675], [9.297, 0.355, 11.078], [1.805, 5.949, 14.234], [6.65, 3.501, 18.596], [3.939, 6.076, 15.856], [10.095, 0.281, 19.858], [4.434, 2.843, 15.618], [9.395, 10.274, 16.263], [3.909, 2.052, 18.027]]}, "structure_after_r2SCAN": {"cell_angstrom": [10.5, 10.5, 29.0], "elements": "O O Si O O O O O O O Si O O O Si Si O O Si Si O O Si Si O O Si O Si Si O Si Si Si Si Si O Si Si O Si O Si O O O O O Si O O O O O O Si O O O O O O O Si O O Si O O O O O O Hf Hf Hf O O O Hf O O O O O Hf O O O Hf Hf Hf O O O Hf O O O O O Hf O O O O O O O Hf O O O O Hf O Hf O O Hf Hf O O O Hf O O O O O Hf O Hf Hf Hf Hf O Hf O O O Hf O Hf O Lu O O O O O O Lu Lu Al Al Lu Al O Al O O O O", "tags": "10100010110100101111011010000011100011111111101011110000100000100001011122112221211122111112122221211212212122121111121221112222222111121112222111111111111111111111", "positions_angstrom": [[8.573, 8.566, 10.357], [10.096, 2.97, 6.301], [4.901, 3.545, 14.14], [10.276, 7.886, 8.424], [8.275, 9.634, 7.78], [0.673, 5.413, 7.542], [7.928, 1.9, 10.1], [6.567, 9.819, 5.636], [1.227, 6.254, 9.956], [9.761, 1.121, 12.956], [7.968, 6.648, 6.65], [1.512, 2.124, 12.684], [10.433, 0.871, 7.845], [6.603, 4.826, 8.642], [8.053, 7.367, 11.504], [10.237, 1.318, 6.29], [2.504, 8.777, 11.846], [2.371, 4.717, 15.406], [4.613, 8.405, 16.428], [2.309, 5.595, 10.994], [8.426, 7.992, 5.794], [5.965, 2.427, 13.585], [6.373, 9.449, 12.636], [3.906, 7.888, 8.2], [3.657, 6.516, 11.078], [9.047, 0.356, 5.666], [1.273, 0.52, 8.676], [5.052, 3.951, 6.82], [8.095, 9.594, 6.168], [8.754, 8.41, 8.732], [5.708, 4.074, 11.013], [3.796, 8.141, 11.176], [3.12, 2.668, 9.902], [2.573, 0.771, 6.136], [4.541, 2.48, 7.271], [5.128, 10.182, 6.301], [3.658, 3.477, 13.103], [-0.025, 2.546, 12.51], [2.822, 7.467, 18.665], [10.312, 7.738, 17.258], [6.742, 5.02, 10.272], [0.62, 9.45, 14.485], [3.09, 2.007, 12.735], [2.736, 4.152, 10.318], [3.73, 1.806, 11.202], [2.347, 10.496, 7.572], [10.061, 3.86, 13.236], [4.578, 6.407, 8.051], [8.937, 3.171, 10.043], [8.219, 4.435, 10.693], [6.84, 6.581, 10.761], [10.169, 2.548, 10.915], [7.896, 7.128, 8.219], [5.435, 1.147, 6.983], [3.135, 2.264, 6.475], [9.962, 4.317, 7.263], [1.352, 3.346, 18.422], [4.354, 2.448, 8.877], [2.32, 7.533, 7.961], [6.473, 6.124, 6.292], [8.878, 5.3, 6.54], [1.109, 0.936, 5.455], [4.119, 8.594, 9.64], [0.96, 6.769, 8.436], [9.624, 3.639, 8.71], [4.681, 8.892, 7.186], [5.628, 5.337, 7.443], [1.877, 1.915, 9.265], [3.78, 10.468, 5.377], [2.815, 7.047, 14.547], [1.677, 5.405, 12.436], [0.541, 10.281, 9.921], [5.502, 5.159, 21.312], [6.757, 1.657, 22.893], [2.709, 3.084, 16.788], [5.225, 1.666, 19.082], [8.225, 5.161, 21.498], [5.503, 1.657, 21.311], [5.465, -0.092, 23.268], [9.861, 8.111, 15.429], [5.463, 6.914, 23.267], [4.49, -0.2, 19.717], [9.39, 5.051, 17.638], [9.614, 3.43, 19.763], [0.21, 3.409, 23.259], [9.342, 6.909, 21.786], [9.16, 6.454, 12.141], [5.256, 7.189, 15.581], [7.549, 8.316, 12.721], [8.198, 6.757, 17.832], [8.013, 0.192, 17.596], [6.759, 8.656, 22.893], [5.667, 9.012, 17.443], [2.978, 1.66, 21.507], [5.506, 8.654, 21.309], [9.34, 3.409, 21.785], [0.211, -0.092, 23.26], [9.579, 6.803, 19.632], [8.227, 8.658, 21.499], [8.003, 7.375, 15.833], [3.995, 9.635, 15.587], [4.089, 6.912, 21.797], [1.347, 1.822, 15.982], [7.907, 6.907, 23.316], [2.652, 3.409, 23.319], [6.644, 6.75, 19.143], [5.464, 3.411, 23.268], [4.086, 4.918, 17.294], [7.904, 3.409, 23.311], [1.502, 8.658, 22.893], [8.941, 2.269, 15.321], [0.21, 6.909, 23.26], [8.173, 8.763, 18.444], [7.87, 5.081, 14.497], [0.25, 5.052, 19.115], [4.334, 3.44, 19.711], [0.113, 1.892, 19.158], [0.253, 5.153, 21.303], [9.163, 1.808, 17.843], [1.503, 5.157, 22.892], [6.759, 5.159, 22.892], [4.128, 7.172, 19.583], [6.552, 1.124, 16.607], [1.766, 6.256, 18.806], [9.34, -0.09, 21.787], [2.975, 8.662, 21.507], [2.651, -0.09, 23.322], [2.976, 5.161, 21.506], [0.25, 1.657, 21.305], [7.906, -0.092, 23.314], [4.091, -0.09, 21.798], [6.895, 0.294, 19.266], [0.002, 8.588, 19.124], [10.276, 0.967, 15.076], [6.093, 8.871, 19.376], [4.092, 3.411, 21.796], [1.935, 8.81, 18.892], [5.158, 0.824, 15.217], [6.8, 5.385, 17.0], [0.252, 8.654, 21.305], [8.223, 1.658, 21.499], [1.504, 1.658, 22.891], [2.65, 6.909, 23.32], [5.469, 4.937, 18.77], [3.381, 7.55, 17.112], [8.045, 3.502, 16.757], [5.19, 5.044, 14.632], [6.209, 10.096, 14.087], [3.559, 0.759, 13.621], [6.934, 0.068, 11.607], [5.036, 8.674, 12.129], [-0.005, 6.352, 14.5], [2.606, 9.112, 13.878], [6.054, 2.066, 11.418], [6.692, 6.07, 15.325], [9.279, 5.382, 13.543], [9.227, 0.284, 10.976], [1.658, 5.768, 14.132], [6.546, 3.251, 18.452], [3.791, 5.898, 15.713], [9.934, -0.043, 19.506], [4.354, 2.724, 15.442], [9.227, 10.024, 16.077], [3.846, 1.683, 17.639]]}, "run_times": ["melt and quench of 2 cells with the learned potential PET-MAD, 64 runs (164 atoms): 1,995 to 9,779 s each on 4 vCPUs (AMD EPYC, Intel Xeon).", "r²SCAN relaxation, 128 runs (164 atoms): 112 to 1,323 s each on 16 vCPUs (AMD EPYC, Intel Xeon).", "HSE06 single point, 4 runs (164 atoms): 465 to 847 s each on 16 vCPUs (AMD EPYC, Intel Xeon)."]}